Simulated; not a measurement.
{"formula": "BaH2", "space_group": "Pnma", "property": "band gap", "method": {"name": "HSE06, without phonons or spin–orbit coupling, but for the values that name the coupling", "program": "dft", "known_error": "In our tests on 150 semiconductors to which it gave 1 to 4 eV, HSE06 missed the measured gap by 0.3 eV on average, and was up to about 1 eV too narrow in ionic ones."}, "notes": ["HSE06's band edges were sought on its k-mesh, at points where the ground state's bands lie at or near their edges, and where its own levels pointed to a narrower gap. So a place that symmetry doesn't fix is usually taken from those bands, and is only rough.", "Coordinates of k are in the reciprocal axes of the conventional cell."], "caution": "The crystal's structure or ground state is in some doubt; see the notes after the results.", "structure": {"cell": {"a": 6.806, "b": 4.147, "c": 7.867}, "sites": [["Ba", "4c", 0.2394, 0.25, 0.1136], ["H", "4c", 0.3545, 0.25, 0.4292], ["H", "4c", 0.4712, 0.25, 0.8197]], "relaxed_in": "r²SCAN", "starting_structure": "a measured one from the Crystallography Open Database"}, "values": {"band_gap_eV": 3.84, "gap_type": "indirect", "valence_top_at": "Γ", "conduction_bottom_at": "near k = (0.4, 0.33, 0)", "least_direct_gap_eV": 4.43, "least_direct_gap_at": "near k = (0.4, 0.33, 0)", "band_gap_with_spin_orbit_eV": 3.84}, "ground_state": {"method": "r²SCAN", "program": "dft", "energy_above_hull_meV_per_atom": 0, "band_gap_eV": 3.3, "magnetic_order": "none"}, "notes_on_the_results": {"notes": ["Spin–orbit coupling doesn't change the gap in r²SCAN on this structure, and so is taken not to change HSE06's.", "The remaining notes are on the crystal's structure and ground state.", "Learned potentials relaxed some other structures of this formula and put them higher, and DFT didn't calculate them, so one may still be lower."]}, "run_times": {"this_property": ["HSE06 single point with band energies (12 atoms, 45 k-points, bands at 10 k-points): 13 s on 16 vCPUs (AMD EPYC).", "r²SCAN+SOC single point with band energies (12 atoms, 54 k-points, with a search for the band edges over many further k-points): 9 s on 16 vCPUs (AMD EPYC).", "Together these used 5.9 vCPU-minutes.", "Of these, the runs added for a study of the band edges with spin–orbit coupling (methods run: r²SCAN+SOC) used 2.4 vCPU-minutes.", "A calculation may also rest on runs that weren't added for it."]}}